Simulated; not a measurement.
{"formula": "Y2Pd3Al9", "space_group": "C2/c", "property": "orbital make-up of the electronic states", "method": {"name": "r²SCAN, with Löwdin's projections of the states", "program": "our DFT code", "known_error": "In our tests on 61 crystals, our DFT code and VASP agreed within 0.05 eV on a centre and 1 point on a share nine times in ten, but another choice of orbitals often changes a share by 10 to 60% of itself, and typically moves a centre by 0.1 eV, or by 0.3 for an early metal's d and 0.7 for a metal's p."}, "notes": ["Our DFT code projects the states on free atoms' orbitals, made orthogonal by Löwdin's method, and our own script averages over energy, so counts and shares are approximate.", "A shell's centre is the mean energy of the middle 80% of its filled states, over all its element's atoms, and its marks are the means around their 10% and 90% points. Its count includes its share of the bonds, so a formally empty shell has one too.", "Energies are from the Fermi level, and states are counted down to −12 eV, or −17 for Y 4d and Al 3p. A shell may have gaps between its marks, so its centre is a mean and needn't be a level. Weight in a distant band can pull a mark far out, and the centre too.", "Densities of states are of both spins, and are converged to about 5%, except beside narrow peaks and in dips. Those at the Fermi level are averaged over about 0.1 eV, so beside a steep edge they take in its tail.", "The rest of the states lies in shells that aren't named, such as most elements' outer s, or in no orbital, as between the atoms. Most metals' empty p shells aren't projected on, so their neighbours' counts and shares take in part of that weight.", "The d shell of Y is wide enough to take in part of the neighbours' states, so its weight in the filled states and at the Fermi level can be too high."], "structure": {"cell": {"a": 13.266, "b": 7.615, "c": 10.386, "beta": 115.05}, "sites": [["Y", "8f", 0.1696, 0.0841, 0.2499], ["Pd", "4c", 0.25, 0.25, 0], ["Pd", "8f", 0.0859, 0.2415, 0.5002], ["Al", "4e", 0, 0.373, 0.25], ["Al", "8f", 0.0585, 0.0841, 0.9246], ["Al", "8f", 0.1028, 0.3162, 0.7477], ["Al", "8f", 0.1014, 0.4154, 0.0551], ["Al", "8f", 0.2245, 0.4174, 0.4274]], "relaxed_in": "r²SCAN", "starting_structure": "a calculated one from the Alexandria database"}, "values": {"filled_shells": {"Y 4d": {"electrons_per_atom": 2.5, "centre_eV": -2.85, "lower_mark_eV": -6.7, "upper_mark_eV": -0.6}, "Pd 4d": {"electrons_per_atom": 9.3, "centre_eV": -4.99, "lower_mark_eV": -6.3, "upper_mark_eV": -3.4}, "Al 3p": {"electrons_per_atom": 2.1, "centre_eV": -4.25, "lower_mark_eV": -8.3, "upper_mark_eV": -1.5}}, "states_at_the_fermi_level_per_eV_per_atom": 0.44, "mean_states_per_eV_per_atom_in_ranges_from_the_fermi_level": {"−1.5 to 0 eV": 0.19, "−0.3 to 0 eV": 0.26, "0 to 0.3 eV": 0.49, "0 to 1.5 eV": 0.49}, "shares_at_the_fermi_level_percent": {"Y 4d": 39, "Al 3p": 34, "Pd 4d": 14, "the rest": 14}, "states_at_the_fermi_level_per_eV_per_atom_of_its_element": {"Y 4d": 1.18, "Pd 4d": 0.27, "Al 3p": 0.23}}, "ground_state": {"method": "r²SCAN", "program": "our DFT code", "energy_above_hull_meV_per_atom": 15, "magnetic_order": "none"}, "notes_on_the_results": {"notes": ["Within 1.5 eV of the Fermi level the density of states, per eV and atom and averaged over about 0.1 eV, is highest (0.57) at +0.75 eV. Within 1.5 eV of the Fermi level it is lowest (0.055) at −0.50 eV."]}, "run_times": {"this_property": ["Our DFT code, r²SCAN single point with density of states, 2 runs (28 atoms, 847-point k-mesh for the density of states, spin-polarised): 8.0 min (144 k-points) and 11 min (486 k-points) on 16 vCPUs (AMD EPYC)."]}}